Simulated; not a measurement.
{"formula": "CsRb3Cl4", "space_group": "Cmmm", "property": "refractive index and optical absorption", "method": {"name": "r²SCAN+rVV10 by independent particles, moved to HSE06's gap, without excitons, local fields, phonons or spin–orbit coupling", "program": "dft", "known_error": "In our tests on 54 crystals with direct gaps over 1.2 eV, it missed the refractive index measured below the gap by 3% on average, while Abbe numbers were about a quarter too high, and absorption near the edge was often only half the measured."}, "notes": ["The onsets rest on HSE06's gap, which is too narrow in such halides, and leave out excitons, which lower a real edge and so take back part of that error. In our tests on five, that gap lay from 1.5 eV under the measured edge of absorption to 0.3 above it.", "The remaining notes are on the crystal's structure and ground state.", "The gap of a halide in r²SCAN+rVV10 is typically 25 to 35% too narrow, by our tests."], "values": {"refractive_index_at_long_wavelengths": 1.55, "electronic_permittivity": 2.41, "refractive_index_at_589_nm": 1.57, "birefringence_at_long_wavelengths": 0.0, "birefringence_at_589_nm": 0.0, "abbe_number": 50, "onset_of_direct_absorption_at_1_per_μm_eV": 6.3, "onset_above_band_gap_eV": 0.04, "onset_of_direct_absorption_at_10_per_μm_eV": 7.08, "direct_absorption_at_589_nm_per_μm": 0, "efficiency_of_an_ideal_solar_cell_0.5_μm_thick_by_direct_absorption_percent": 0.0}, "structure": {"cell": {"a": 9.416, "b": 13.294, "c": 4.691}, "sites": [["Cs", "2a", 0, 0, 0], ["Rb", "2b", 0.5, 0, 0], ["Rb", "4f", 0.25, 0.25, 0.5], ["Cl", "4h", 0.2613, 0, 0.5], ["Cl", "4i", 0, 0.2554, 0]], "relaxed_in": "r²SCAN+rVV10", "starting_structure": "a calculated one from the Alexandria database"}, "ground_state": {"method": "r²SCAN+rVV10", "program": "dft", "energy_above_hull_meV_per_atom": 19, "magnetic_order": "none"}, "notes_on_the_results": {"notes": ["Every transition is moved up by 0.82 eV, which makes the least direct gap 6.27 eV, as in HSE06. That is also its band gap.", "The transition across r²SCAN+rVV10's least direct gap, at Γ, is allowed: its Kane energy 2|p|²/m is 4.77 eV, as a mean over polarisations (4.2 along a, 5.7 along b and 4.4 along c). That is summed over the 3 transitions within about 0.03 eV of the lowest. Another strong transition lies only 0.14 eV higher, and isn't counted.", "The polarisations' onsets lie close together: their spread, from where one reaches 1 per μm to where all do, is 0.02 eV.", "Up to 13 eV, the mean ε₂, smoothed by 0.1 eV, has peaks of 3.1 at 9.1 eV, 2.9 at 10.7 eV and 3.1 at 11.5 eV."]}, "run_times": {"this_property": ["HSE06 single point with band energies (8 atoms, 16 k-points, bands at 1 k-point): 11 s on 16 vCPUs (Intel Xeon).", "r²SCAN+rVV10 single point with independent-particle optics (8 atoms, 54 k-points, 82 bands, k·p interpolation between the k-points): 57 s on 4 vCPUs (Intel Xeon).", "r²SCAN+rVV10 single point with independent-particle optics (8 atoms, 54 k-points, 1 k-point for the optics, 27 empty bands): 27 s on 4 vCPUs (Intel Xeon).", "Together these used 8.5 vCPU-minutes."]}}